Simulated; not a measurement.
{"formula": "HfAu3", "space_group": "Pmmn", "property": "relaxed structure and ground state", "method": {"name": "PBE+D3", "program": "dft", "in_general": "The crystal is relaxed with density functional theory in a plane-wave PAW code, using PBE+D3, with spin. That is PBE, a GGA functional, with the D3(BJ) correction for dispersion forces. DFT starts from a learned potential's guess (PET-MAD or PET-OMat) where that lies near the starting structure, and from the starting structure too where the guess goes far. A few collinear magnetic orders are tried wherever a moment survives, and the relaxation keeps the starting symmetry unless such an order lowers it. All this is at 0 K, for perfectly ordered crystals, without zero-point energy, spin–orbit coupling or a Hubbard U."}, "structure": {"origin_choice": 2, "cell": {"a": 4.803, "b": 6.015, "c": 4.914}, "sites": [["Hf", "2a", 0.25, 0.25, 0.1616], ["Au", "2b", 0.25, 0.75, 0.1575], ["Au", "4e", 0.25, 0.5018, 0.6644]], "relaxed_in": "PBE+D3", "starting_structure": "a calculated one from the Materials Project", "before_relaxation": {"space_group": "Pmmn", "origin_choice": 2, "cell": {"a": 4.835, "b": 6.029, "c": 4.912}, "sites": [["Hf", "2a", 0.25, 0.25, 0.1597], ["Au", "2b", 0.25, 0.75, 0.1541], ["Au", "4e", 0.25, 0.5019, 0.6632]]}}, "values": {"volume_Å3_per_atom": 17.75, "density_g_per_cm3": 18.0, "formation_energy_eV_per_atom": -0.503, "band_gap_eV": 0.0, "magnetic_order": "none"}, "notes_on_the_results": {"notes": ["Relaxed HfAu₃: space group Pmmn, 8 atoms in the primitive cell, 17.75 Å³ per atom, 18.00 g/cm³", "Neighbours: Hf has 12 Au at 2.87 to 3.01 Å [anticuboctahedron]. Au1 has 8 Au (2 at 2.85, 2 at 2.90 and 4 at 2.97 Å) and 4 Hf (2 at 2.87 and 2 at 3.01 Å) [anticuboctahedron]. Au2 has 8 Au at 2.85 to 3.03 Å and 4 Hf (1 at 2.87, 1 at 2.90 and 2 at 2.95 Å) [anticuboctahedron].", "Formation energy: −0.503 eV per atom, from hcp Hf (space group P6_3/mmc) and fcc Au (space group Fm-3m).", "Magnetism: no moments. No lower state came from starting with parallel or opposed spins.", "Band gap (PBE+D3): none, so it is a metal. The density of states at the Fermi level, averaged over about 0.1 eV, is 0.41 per eV per atom."]}, "run_times": {"this_calculation": ["PBE+D3 single point, 11 runs: from 5 s (8 atoms, 240 k-points, light settings) to 43 s (16 atoms, 108 k-points, spin-polarised, light settings) on 4 vCPUs, summing to 2.8 min.", "PBE+D3 single point, 2 runs (16 atoms, spin-polarised, light settings): 12 s (5×5×5 k-mesh) and 36 s (120 k-points) on 16 vCPUs.", "PBE+D3 relaxation (8 atoms, 240 k-points, 5 steps): 21 s on 4 vCPUs (AMD EPYC).", "PBE+D3 single point with band energies (8 atoms, 300 k-points, bands at 270 k-points): 15 s on 4 vCPUs (AMD EPYC).", "s-dftd3, D3 dispersion energies at several volumes (8 atoms): 1 s on 4 vCPUs (AMD EPYC).", "Together these used 26 vCPU-minutes."]}}